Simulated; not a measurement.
{"formula": "WRh5", "space_group": "Amm2", "property": "plasma frequency and Fermi velocity", "method": {"name": "r²SCAN", "program": "The DFT code and BoltzTraP2 26.3.1", "known_error": "In our tests on 28 metals, its plasma frequencies missed the measured ones by 13% in the median and were mostly too high, most of all in the magnets Fe and FeSn, at 1.7 and 2.6 times the measured."}, "notes": ["BoltzTraP2 interpolated the bands from 2810 irreducible k-points. The sums over the Fermi surface are at 300 K, without spin–orbit coupling. The plasma frequency is Drude's, unscreened. All electrons are taken to have one mean free path λ, which isn't calculated. Correlations that make electrons heavier are left out."], "caution": "The crystal's structure or ground state is in some doubt; see the notes after the results.", "structure": {"cell": {"a": 4.351, "b": 2.733, "c": 14.134}, "sites": [["W", "2a", 0, 0, 0], ["Rh", "2a", 0, 0, 0.3327], ["Rh", "2a", 0, 0, 0.662], ["Rh", "2b", 0.5, 0, 0.1099], ["Rh", "2b", 0.5, 0, 0.4424], ["Rh", "2b", 0.5, 0, 0.7755]], "relaxed_in": "r²SCAN", "starting_structure": "a calculated one from the Alexandria database"}, "values": {"plasma_frequency_eV": 5.41, "rms_fermi_velocity_1e5_m_per_s": 4.05, "resistivity_times_mean_free_path_1e-16_ohm_m2": 7.29, "lowest_plasma_frequency_eV": 3.4, "highest_plasma_frequency_eV": 6.75, "resistivity_times_mean_free_path_along_best_axis_1e-16_ohm_m2": 5.01, "resistivity_times_mean_free_path_along_worst_axis_1e-16_ohm_m2": 18.8}, "ground_state": {"method": "r²SCAN", "program": "dft", "energy_above_hull_meV_per_atom": 62, "magnetic_order": "none"}, "notes_on_the_results": {"notes": ["The plasma frequency is 6.75 eV along b, 5.55 along a and 3.40 along c, with a root mean square of 5.41. On their own k-mesh, these sums have 0.96 states per eV and atom at the Fermi level.", "The resistivity times λ is 5.01 × 10⁻¹⁶ Ω m² along b, 6.31 along a and 18.8 along c, with a harmonic mean of 7.29.", "The remaining notes are on the crystal's structure and ground state.", "Another structure of this formula, one from Alexandria in space group Cmmm, lies 62 meV per atom below the crystal."]}, "run_times": {"this_property": ["r²SCAN single point with band energies, 4 runs (6 atoms, 560 k-points): from 28 s (bands at 170 k-points) to 48 s (bands at 320 k-points) on 4 vCPUs (Intel Xeon), summing to 2.6 min.", "r²SCAN single point with band energies, 4 runs (6 atoms, 560 k-points): from 15 s (bands at 399 k-points) to 27 s (bands at 1,405 k-points) on 16 vCPUs (Intel Xeon), summing to 93 s.", "BoltzTraP2, band interpolation and Boltzmann transport, 4 runs (6 atoms, 9 bands): from 6 s (170 irreducible k-points) to 47 s (2,810 irreducible k-points) on 4 vCPUs (Intel Xeon), summing to 70 s.", "Together these used 40 vCPU-minutes."]}}